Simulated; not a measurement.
{"formula": "BiAsN", "space_group": "Cm", "property": "spin–orbit splittings at the band edges", "method": {"name": "r²SCAN with spin–orbit coupling", "program": "dft", "known_error": "In our tests on 11 semiconductors with no atom heavier than tellurium, r²SCAN's split-off energies were typically 5% under the measured ones (in Carrier and Wei, arXiv:cond-mat/0403409), while its gaps are usually too narrow, and its spin splittings have had only one test against measurement (Sakano et al., arXiv:1205.3005)."}, "notes": ["The bands, and so the gap, were made self-consistent with spin–orbit coupling, with no atom moved.", "Coordinates of k are in the reciprocal axes of the conventional cell.", "The remaining notes are on the crystal's structure and ground state.", "The ground state's two gaps alone don't show whether spin–orbit coupling has inverted the bands.", "Without spin–orbit coupling, the gap in r²SCAN+rVV10 of a compound of Pb, Bi or Po can be far wider than the real one, as it is in PbTe and Bi₂Te₃."], "caution": "Some of these results are doubtful; see the notes after them.", "structure": {"cell": {"a": 6.876, "b": 3.976, "c": 13.144, "beta": 103.86}, "sites": [["Bi", "2a", 0, 0, 0], ["Bi", "2a", 0.1296, 0, 0.5558], ["As", "2a", 0.2786, 0, 0.8801], ["As", "2a", 0.5181, 0, 0.676], ["N", "2a", 0.4049, 0, 0.3014], ["N", "2a", 0.5116, 0, 0.2515]], "relaxed_in": "r²SCAN+rVV10", "starting_structure": "a calculated one from the Alexandria database"}, "values": {"r²SCAN_gap_without_the_coupling_eV": 0.43, "r²SCAN_gap_with_the_coupling_eV": 0.36, "valence_top_at": "near k = (0.17, 0.06, −0.08)", "conduction_bottom_at": "near k = (0.67, 0.02, −0.44)", "valence_spin_splitting_meV": 79, "conduction_spin_splitting_meV": 110}, "ground_state": {"method": "r²SCAN+rVV10", "program": "dft", "energy_above_hull_meV_per_atom": 101, "magnetic_order": "none"}, "notes_on_the_results": {"notes": ["In so narrow a gap the coupling may have inverted the bands, which this calculation doesn't check.", "Without the coupling, neither edge is a threefold level that lies clear of the other bands, so no split-off energy is given.", "Spins at the valence edge: the band's two branches lie 79 meV apart. The edge lies 0.176 Å⁻¹ from Γ, where time reversal makes them meet, and 107 meV higher than the band there. That is more than the splitting, so the edge has been moved by something else, and no linear coefficient describes it. Close to Γ the band's branches part by 2αk, with α of 1.32 eV Å across [1 0 2] and next to nothing along it, which doesn't count as the edge's.", "Spins at the conduction edge: the band's two branches lie 106 meV apart. The edge is a valley away from the k-points at which time reversal makes them meet, so it has no linear coefficient. Of such points the band comes nearest to the edge at Γ, 44 meV higher, near which its branches part by 2αk, with α of 1.28 eV Å roughly across [1 0 2] and next to nothing along it.", "The remaining notes are on the crystal's structure and ground state.", "The crystal's relaxation moved far from the starting structure."]}, "run_times": {"this_property": ["r²SCAN single point, 2 runs (6 atoms): 8 s (64 k-points) and 15 s (240 k-points) on 4 vCPUs (AMD EPYC).", "r²SCAN single point with band energies (6 atoms, 128 k-points, bands at 221 k-points): 10 s on 16 vCPUs (AMD EPYC).", "r²SCAN single point with band energies, 2 runs (6 atoms, 128 k-points): 12 s (bands at 15 k-points) and 15 s (bands at 54 k-points) on 4 vCPUs (AMD EPYC).", "r²SCAN+SOC single point with band energies (6 atoms, 98 k-points, with a search for the band edges over many further k-points): 30 s on 16 vCPUs (AMD EPYC).", "Together these used 14 vCPU-minutes."]}}